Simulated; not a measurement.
{"material": "amorphous SiO₂/largely crystalline HfO₂ with an oxide layer of 75% Lu and 25% Sc", "family": "dipole layers between amorphous silica and largely crystalline hafnia", "design": {"dopant": "Sc", "codopant": "Lu", "share": 75}, "added_cations_1e14_per_cm2": {"Lu": 5.44, "Sc": 1.81}, "method": "Learned potentials made this structure. NEP89 quenched the two films, and PET-MAD relaxed them, and then, with every mass set to 25 u, melted the middle of the stack at 5000 K, held it at 3200 K for 4.5 ps, cooled it to 1400 K in 9 ps and then to 100 K, and relaxed it. r²SCAN at 500 eV (PAW, Γ point, dipole correction) then relaxed it for up to 12 steps, towards 0.12 eV/Å. Atoms tagged 0 stayed where the potentials put them, and those tagged 2 moved as one body. The undoped stacks' and crystalline oxides' values were calculated beforehand in the DFT code, with the same PAW files. A threshold shift is the vacuum step of a blank, which is the same stack with a layer of HfO₂, less this stack's.", "check_against_measurements": "This method missed its check: for six elements, differences between mean shifts were 0.32 V off, where 0.25 was allowed and predicting no change gives 0.44. That supports a large change's direction, and not its size. The other quantities are unchecked. No measured shift was compared for Lu. Measured with Sc alone, in other stacks: −0.05 V for a whole film of its oxide, with fixed charge taken out (Adachi et al., ECS Transactions 11(4), 157, 2007).", "limits": "There is no silicon channel, gate metal or fixed charge, and the layer was put at the interface by hand. The potentials have no explicit long-range electrostatics. PET-MAD's energies favour large dipoles more than r²SCAN's do, so it probably exaggerates differences between layers. The slab's free faces can set its gap. The melt's height is fixed by an assumed volume for each oxide, which the added thickness mostly repeats.", "note": "This is one small glass. Its step scatters from glass to glass by 0.6 to 1.2 V, depending on the layer, so only the mean of many is a prediction. A state's shares are as the DFT code divides it among the atoms, and another division would give other shares.", "zero_of_the_shifts": "The blank only adds HfO₂ to HfO₂, which should shift nothing, yet its vacuum step lies 0.26 ± 0.05 V from that of the stack with no layer, for an unknown cause. So the zero of these shifts is unsure by about that much, and those from the blank were mostly more negative than the measured ones. This layer's mean shift is negative from the blank and positive from the stack with no layer, so the calculation doesn't show which way it moves a threshold.", "threshold_shift_of_all_cells_V": {"mean": -0.256, "standard_error": 0.078, "cells": 124, "mean_from_the_stack_with_no_layer": 0.012}, "r2SCAN": {"vacuum_step_hafnia_less_silica_eV": -0.926, "slab_gap_eV": 3.858, "highest_filled_state_shares": {"Si": 0.0, "O": 0.93, "Hf": 0.03, "Sc": 0.0, "Lu": 0.04}, "lowest_empty_state_shares": {"Si": 0.0, "O": 0.4, "Hf": 0.6, "Sc": 0.0, "Lu": 0.0}, "threshold_shift_V": -0.602, "largest_force_left_eV_per_angstrom": 0.114, "dopants": {"Lu": {"effective_coordination_number": 5.18, "oxygen_bond_angstrom": 2.198, "share_of_its_oxygens_on_Si": 0.25, "share_of_its_oxygens_on_Hf": 0.71}, "Sc": {"effective_coordination_number": 4.22, "oxygen_bond_angstrom": 2.016, "share_of_its_oxygens_on_Si": 0.43, "share_of_its_oxygens_on_Hf": 0.43}}, "Si_O_Si_bridges": 43, "oxygens_on_one_Si": 10, "O_O_bonds": 0}, "structure_from_the_learned_potentials": {"cell_angstrom": [10.5, 10.5, 29.0], "elements": "Si O O O O O O O O O Si O Si O O Si Si Si O O O O Si O O O O O Si O O Si O O O Si Si O O O O O O O O Si O Si O O Si Si Si O Si Si Si Si O O Si O O Si O O O Si O O Si O O O Hf Hf Hf O O Hf Hf O O O O Hf O O O Hf O O Hf O O O Hf O O Hf Hf Hf O Hf O O O O Hf O Hf O O O Hf Hf O O O O Hf O Hf O Hf O O O O Hf O O O O O O O Hf O O O O Hf Hf O O O Sc Sc O Lu Lu O O O O Lu Lu O Lu Lu O O O", "tags": "10111111100010110000100100100100111111000100100010111111100011001100011121121111111122221112121212122121122122222111212221212212122211211121122211111111111111111111", "positions_angstrom": [[5.029, 4.374, 12.139], [1.604, 3.578, 8.602], [9.075, 1.607, 9.598], [0.628, 2.691, 10.889], [8.232, 4.812, 11.893], [8.091, 9.744, 9.872], [6.642, 0.8, 11.702], [5.441, 4.814, 10.605], [4.33, 1.007, 10.467], [5.848, 6.997, 8.965], [1.526, 3.075, 7.069], [8.261, 9.441, 5.338], [4.994, 1.185, 11.948], [1.726, 1.472, 7.004], [9.856, 6.672, 11.825], [0.527, 7.796, 11.695], [8.939, 3.014, 5.984], [4.393, 4.19, 7.011], [9.164, 0.213, 7.461], [5.529, 4.785, 5.952], [2.937, 9.335, 10.034], [5.599, 0.946, 6.166], [9.341, 0.075, 5.843], [0.043, 8.87, 12.784], [7.541, 5.536, 7.522], [2.897, 3.779, 6.405], [1.252, 0.794, 14.907], [0.413, 10.182, 5.581], [8.28, 0.438, 8.781], [1.934, 7.185, 12.228], [4.138, 5.215, 8.244], [7.196, 8.347, 5.97], [9.932, 4.758, 9.823], [0.638, 8.198, 10.128], [0.742, 0.266, 10.035], [10.241, 1.344, 10.724], [1.438, 9.451, 9.455], [6.05, 4.919, 13.268], [1.435, 9.415, 7.821], [3.192, 10.084, 5.933], [8.231, 4.339, 5.281], [4.82, 2.366, 16.409], [5.116, 2.912, 7.707], [6.744, 0.899, 8.496], [8.231, 6.668, 9.818], [7.1, 5.345, 5.962], [7.702, 2.66, 7.008], [7.386, 6.855, 8.466], [5.582, 9.252, 10.491], [7.171, 6.848, 5.282], [0.856, 3.98, 9.977], [4.815, 5.901, 9.535], [1.71, 4.629, 16.572], [4.96, 2.769, 12.286], [4.356, 10.04, 9.763], [9.052, 5.688, 10.8], [7.007, 9.754, 11.092], [1.708, 10.411, 6.565], [7.702, 8.119, 7.499], [9.097, 1.572, 5.192], [7.668, 4.86, 13.432], [2.954, 5.564, 16.225], [4.488, 10.1, 8.162], [6.295, 1.896, 7.305], [9.614, 0.976, 12.13], [3.644, 5.123, 12.52], [5.653, 8.899, 5.988], [4.717, 10.113, 6.553], [10.487, 3.394, 6.495], [1.773, 5.017, 10.764], [2.768, 6.017, 11.505], [3.706, 6.699, 10.383], [4.69, 5.982, 23.808], [0.949, 5.774, 20.147], [8.207, 7.83, 19.429], [6.129, 9.485, 22.281], [10.107, 4.207, 18.69], [3.33, 9.133, 19.619], [4.911, 7.345, 17.513], [7.992, 1.112, 19.712], [4.822, 7.867, 19.43], [6.326, 1.034, 14.574], [6.374, 2.369, 20.16], [6.595, 3.964, 17.741], [2.248, 5.984, 23.756], [0.878, 2.484, 22.276], [9.94, 9.484, 23.808], [5.014, 0.735, 21.99], [3.345, 9.741, 15.586], [5.241, 9.804, 14.74], [8.016, 6.185, 14.341], [10.263, 7.734, 21.993], [5.172, 2.286, 18.338], [5.015, 7.733, 21.994], [8.618, 0.985, 15.628], [10.264, 4.235, 21.992], [7.765, 9.912, 16.76], [2.248, 2.484, 23.749], [4.458, 3.847, 19.316], [8.794, 4.232, 23.385], [6.131, 2.484, 22.286], [7.045, 4.408, 19.594], [9.94, 5.983, 23.807], [3.241, 7.568, 16.134], [6.388, 9.085, 20.031], [5.014, 4.232, 21.993], [2.29, 0.731, 21.794], [10.119, 7.734, 18.985], [0.879, 5.984, 22.281], [2.248, 9.487, 23.754], [3.542, 4.231, 23.382], [7.499, 2.486, 23.763], [7.542, 4.229, 21.801], [9.303, 3.305, 17.168], [2.716, 4.549, 19.82], [1.641, 7.768, 19.659], [7.542, 0.739, 21.801], [3.615, 1.117, 18.487], [7.541, 7.733, 21.8], [4.689, 9.483, 23.805], [3.542, 0.732, 23.379], [7.068, 1.29, 17.907], [6.128, 5.982, 22.283], [8.656, 5.556, 19.164], [3.543, 7.732, 23.383], [7.499, 9.487, 23.754], [9.708, 8.97, 15.416], [2.292, 4.235, 21.795], [8.891, 2.87, 19.703], [8.793, 7.733, 23.384], [9.942, 2.482, 23.805], [10.263, 0.733, 21.989], [8.59, 9.904, 18.777], [0.881, 9.604, 20.22], [4.689, 2.481, 23.808], [7.207, 8.787, 14.968], [3.39, 6.423, 19.756], [1.978, 0.677, 19.543], [7.499, 5.985, 23.756], [1.284, 2.524, 20.152], [6.264, 6.215, 20.085], [2.291, 7.733, 21.799], [0.879, 9.484, 22.28], [8.794, 0.733, 23.384], [8.004, 3.432, 14.154], [1.64, 3.226, 15.786], [5.837, 9.852, 16.71], [8.703, 8.137, 13.746], [1.071, 9.453, 14.451], [1.488, 7.676, 15.188], [2.906, 1.252, 16.297], [10.491, 7.522, 16.837], [1.927, 7.882, 17.711], [4.813, 7.705, 14.809], [7.852, 7.793, 17.445], [1.127, 0.881, 17.733], [6.439, 7.022, 15.95], [7.096, 2.617, 16.073], [1.722, 4.069, 18.155], [10.488, 1.835, 16.229], [8.058, 1.357, 13.433], [0.278, 5.436, 16.806], [7.577, 8.975, 12.353], [4.392, 0.154, 13.012]]}, "structure_after_r2SCAN": {"cell_angstrom": [10.5, 10.5, 29.0], "elements": "Si O O O O O O O O O Si O Si O O Si Si Si O O O O Si O O O O O Si O O Si O O O Si Si O O O O O O O O Si O Si O O Si Si Si O Si Si Si Si O O Si O O Si O O O Si O O Si O O O Hf Hf Hf O O Hf Hf O O O O Hf O O O Hf O O Hf O O O Hf O O Hf Hf Hf O Hf O O O O Hf O Hf O O O Hf Hf O O O O Hf O Hf O Hf O O O O Hf O O O O O O O Hf O O O O Hf Hf O O O Sc Sc O Lu Lu O O O O Lu Lu O Lu Lu O O O", "tags": "10111111100010110000100100100100111111000100100010111111100011001100011121121111111122221112121212122121122122222111212221212212122211211121122211111111111111111111", "positions_angstrom": [[5.113, 4.39, 12.115], [1.604, 3.578, 8.602], [9.07, 1.592, 9.626], [0.602, 2.692, 10.891], [8.206, 4.884, 11.776], [8.119, 9.707, 9.821], [6.752, 0.747, 11.641], [5.489, 4.824, 10.575], [4.408, 1.035, 10.44], [5.848, 6.997, 8.965], [1.526, 3.075, 7.069], [8.261, 9.441, 5.338], [5.123, 1.2, 11.899], [1.726, 1.472, 7.004], [9.942, 6.626, 11.768], [0.595, 7.761, 11.664], [8.939, 3.014, 5.984], [4.393, 4.19, 7.011], [9.164, 0.213, 7.461], [5.529, 4.785, 5.952], [2.956, 9.371, 10.052], [5.599, 0.946, 6.166], [9.341, 0.075, 5.843], [0.079, 8.875, 12.687], [7.541, 5.536, 7.522], [2.897, 3.779, 6.405], [1.531, 1.044, 14.749], [0.413, 10.182, 5.581], [8.28, 0.438, 8.781], [1.973, 7.136, 12.242], [4.138, 5.215, 8.244], [7.196, 8.347, 5.97], [9.95, 4.758, 9.754], [0.707, 8.163, 10.098], [0.764, 0.268, 10.0], [10.266, 1.315, 10.716], [1.467, 9.444, 9.448], [6.113, 4.99, 13.238], [1.435, 9.415, 7.821], [3.192, 10.084, 5.933], [8.231, 4.339, 5.281], [5.063, 2.81, 16.249], [5.116, 2.912, 7.707], [6.744, 0.899, 8.496], [8.299, 6.728, 9.765], [7.1, 5.345, 5.962], [7.702, 2.66, 7.008], [7.386, 6.855, 8.466], [5.593, 9.238, 10.452], [7.171, 6.848, 5.282], [0.857, 3.974, 9.972], [4.821, 5.899, 9.533], [1.987, 4.965, 16.44], [5.167, 2.784, 12.233], [4.378, 10.057, 9.762], [9.098, 5.72, 10.723], [7.035, 9.688, 11.04], [1.708, 10.411, 6.565], [7.702, 8.119, 7.499], [9.097, 1.572, 5.192], [7.733, 5.022, 13.335], [3.208, 5.897, 16.01], [4.488, 10.1, 8.162], [6.295, 1.896, 7.305], [9.709, 0.89, 12.143], [3.679, 5.039, 12.492], [5.653, 8.899, 5.988], [4.717, 10.113, 6.553], [10.487, 3.394, 6.495], [1.783, 4.983, 10.772], [2.795, 5.966, 11.513], [3.706, 6.675, 10.386], [4.89, 6.52, 23.633], [1.244, 6.298, 19.998], [8.43, 8.244, 19.323], [6.329, 10.023, 22.107], [10.44, 4.414, 18.693], [3.492, 9.704, 19.341], [5.07, 7.722, 17.418], [8.081, 1.509, 19.536], [5.034, 8.487, 19.24], [6.475, 1.259, 14.463], [6.532, 2.902, 19.986], [6.902, 4.537, 17.468], [2.448, 6.522, 23.582], [1.078, 3.022, 22.101], [10.141, 10.022, 23.633], [5.214, 1.273, 21.815], [3.695, 10.045, 15.663], [5.474, 9.986, 14.71], [8.098, 6.34, 14.215], [10.463, 8.272, 21.819], [5.353, 2.883, 18.19], [5.215, 8.271, 21.82], [8.831, 1.288, 15.464], [10.464, 4.773, 21.817], [8.069, 10.158, 16.586], [2.448, 3.022, 23.575], [4.806, 4.545, 19.106], [8.994, 4.77, 23.21], [6.332, 3.022, 22.112], [7.334, 4.909, 19.388], [10.141, 6.521, 23.633], [3.42, 7.913, 15.994], [6.558, 9.718, 19.923], [5.214, 4.771, 21.819], [2.49, 1.27, 21.62], [10.328, 8.179, 18.861], [1.079, 6.523, 22.107], [2.448, 10.026, 23.58], [3.742, 4.77, 23.208], [7.699, 3.025, 23.589], [7.742, 4.767, 21.626], [9.653, 3.534, 17.166], [3.049, 5.184, 19.681], [1.836, 8.287, 19.504], [7.742, 1.277, 21.626], [3.807, 1.744, 18.407], [7.741, 8.272, 21.625], [4.889, 10.021, 23.631], [3.742, 1.27, 23.205], [7.187, 1.767, 17.779], [6.328, 6.521, 22.109], [9.031, 5.869, 19.051], [3.743, 8.27, 23.209], [7.699, 10.025, 23.58], [9.818, 9.236, 15.351], [2.492, 4.773, 21.621], [9.048, 3.22, 19.642], [8.993, 8.271, 23.209], [10.142, 3.02, 23.63], [10.463, 1.271, 21.815], [8.748, 10.289, 18.614], [1.062, 10.119, 20.054], [4.89, 3.019, 23.634], [7.389, 8.963, 14.9], [3.695, 7.029, 19.709], [2.147, 1.184, 19.363], [7.699, 6.523, 23.582], [1.309, 3.022, 19.947], [6.638, 6.79, 19.866], [2.491, 8.271, 21.625], [1.079, 10.022, 22.105], [8.994, 1.271, 23.21], [8.218, 3.65, 14.053], [1.94, 3.524, 15.71], [6.159, 10.143, 16.665], [8.76, 8.238, 13.657], [1.022, 9.754, 14.288], [1.665, 8.092, 15.058], [3.182, 1.599, 16.149], [10.677, 7.762, 16.738], [2.121, 8.122, 17.582], [5.038, 7.913, 14.747], [8.081, 8.056, 17.359], [1.373, 1.259, 17.538], [6.591, 7.167, 15.995], [7.278, 2.925, 15.965], [2.087, 4.55, 18.056], [10.735, 2.18, 15.995], [8.15, 1.602, 13.323], [0.533, 5.715, 16.593], [7.568, 8.782, 12.216], [4.519, 0.205, 12.981]]}, "run_times": ["melt and quench of 2 cells with the learned potential PET-MAD, 64 runs (164 atoms): 2,024 to 5,140 s each on 4 vCPUs (AMD EPYC, Intel Xeon).", "r²SCAN relaxation, 128 runs (164 atoms): 130 to 1,020 s each on 16 vCPUs (AMD EPYC, Intel Xeon).", "HSE06 single point, 4 runs (164 atoms): 425 to 596 s each on 16 vCPUs (AMD EPYC)."]}